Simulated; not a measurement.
{"material": "amorphous Ti₀.₈Zr₀.₂O₂ on GaN", "family": "amorphous insulators on GaN and silicon carbide", "design": {"channel": "GaN", "host": "Ti", "guest": "Zr", "share": 0.2, "nitrogen": 0}, "what": "one periodic stack of amorphous Ti₀.₈Zr₀.₂O₂ and GaN(0001), with two interfaces", "formula": "Ga120Ti28Zr7H18N120O79", "method": "Quenched from the melt with the learned potential PET-MAD, and partly relaxed in r²SCAN with the channel's inner planes held. The barriers use this stack's line-up, HSE06 edges for the channel, and dielectric-dependent PBE0 edges for the vibrating glass. The channel is two mirrored halves, whose backs are capped with hydrogen and face each other across a gap.", "check_against_measurements": {"summary": "Barriers for holes were compared with 18 photoemission values from three groups, mostly of simple oxides on GaN. A change of insulator within one group's values was 0.63 eV off, against 1.03 eV for predicting no change, but among the metal oxides alone it was hardly better than predicting no change. Barriers for electrons failed the same check (1.6 eV off, no better than no change), and oxynitrides, the interface's own dipole and the other properties are unchecked.", "properties": {"barrier for holes": {"bar": "missed, with an error in a change of 0.63 eV, where 0.5 was allowed and predicting no change gives 1.03", "least_change_taken_as_resolved": "0.65 eV"}}, "failed": {"barrier for electrons": "an error in a change of 1.63 eV, against a bar of 0.50 and 1.60 for predicting no change"}}, "known_limit": "Against 12 measured cases on GaN and SiC, ten of this method's conduction edges were within about 0.8 eV, as often high as low. MgO's was about 3 eV too low, and that of an oxide of Al and Ti 1.5 eV too high. So a change in the barrier for electrons between insulators was no better than predicting none.", "caveats": ["By our own rule, a cell is partly crystallised if its cations' strongest Bragg peak is over half a perfect crystal's. Glassy ones have 0.15 to 0.4 of it, and some lie between.", "The hybrid's gaps of these glasses can miss those of real films by about 2 eV either way. Silica's is 9.9 eV against a measured 8.9 (Afanas'ev and Stesmans, 2000), and MgO's barriers on GaN are 2.3 eV for holes and 0.1 for electrons, against a measured 1.2 and 2.8 (Supardan and colleagues, 2019)."], "against_photoemission": "This very pair wasn't compared. In the check's TiO₂ on GaN, the insulator's conduction edge over the channel's valence edge is 0.53 eV above one group's measured value, and the barrier for holes is 0.34 eV above one group's measured value. This design may miss by another amount.", "quench_ps": 14.1, "partly_crystallised": false, "strongest_bragg_peak_of_the_cations": 0.345, "barriers_ev": {"electrons": 0.653, "holes": 0.971}, "r2scan_gap_at_one_k_point_ev": 1.975, "largest_force_left_ev_angstrom": 0.126, "structure_from_learned_potential": {"lattice_angstrom": [[9.567, 5.524, 0.0], [-9.567, 5.524, 0.0], [0.0, 0.0, 44.873]], "sites_fractional": [["Ga", 0.005, 0.5025, 0.6246], ["Ga", 0.1652, 0.8322, 0.6275], ["Ga", 0.9982, 0.0023, 0.6232], ["Ga", 0.1662, 0.3323, 0.6257], ["Ga", 0.3336, 0.6674, 0.6233], ["Ga", 0.3337, 0.169, 0.6253], ["Ga", 0.5031, 0.5016, 0.6254], ["Ga", 0.6626, 0.8312, 0.6233], ["Ga", 0.4967, 0.0004, 0.6253], ["Ga", 0.6717, 0.3386, 0.6264], ["Ga", 0.8316, 0.6677, 0.6247], ["Ga", 0.835, 0.168, 0.6262], ["N", 0.1677, 0.669, 0.6104], ["N", 0.3292, 0.0003, 0.6114], ["N", 0.166, 0.1671, 0.6104], ["N", 0.3341, 0.4987, 0.6111], ["N", 0.4988, 0.8354, 0.61], ["N", 0.5048, 0.3351, 0.6113], ["N", 0.666, 0.6658, 0.6095], ["N", 0.8291, 0.001, 0.6104], ["N", 0.6671, 0.1685, 0.6126], ["N", 0.8376, 0.5038, 0.6111], ["N", 0.0003, 0.8344, 0.6117], ["N", 0.0005, 0.3329, 0.6106], ["Ga", 0.1666, 0.6673, 0.5673], ["Ga", 0.3321, 0.9997, 0.568], ["Ga", 0.167, 0.1672, 0.5673], ["Ga", 0.3335, 0.4994, 0.5676], ["Ga", 0.4999, 0.8339, 0.567], ["Ga", 0.501, 0.3337, 0.5678], ["Ga", 0.6664, 0.6661, 0.5669], ["Ga", 0.8325, 0.0005, 0.5671], ["Ga", 0.6669, 0.1671, 0.5682], ["Ga", 0.8338, 0.5004, 0.5676], ["Ga", 0.0006, 0.8332, 0.5678], ["Ga", 0.0001, 0.333, 0.5675], ["N", 0.0, 0.5, 0.5531], ["N", 0.1667, 0.8333, 0.5531], ["N", 0.0, 0.0, 0.5531], ["N", 0.1667, 0.3333, 0.5531], ["N", 0.3333, 0.6667, 0.5531], ["N", 0.3333, 0.1667, 0.5531], ["N", 0.5, 0.5, 0.5531], ["N", 0.6667, 0.8333, 0.5531], ["N", 0.5, 0.0, 0.5531], ["N", 0.6667, 0.3333, 0.5531], ["N", 0.8333, 0.6667, 0.5531], ["N", 0.8333, 0.1667, 0.5531], ["Ga", 0.0, 0.5, 0.5095], ["Ga", 0.1667, 0.8333, 0.5095], ["Ga", 0.0, 0.0, 0.5095], ["Ga", 0.1667, 0.3333, 0.5095], ["Ga", 0.3333, 0.6667, 0.5095], ["Ga", 0.3333, 0.1667, 0.5095], ["Ga", 0.5, 0.5, 0.5095], ["Ga", 0.6667, 0.8333, 0.5095], ["Ga", 0.5, 0.0, 0.5095], ["Ga", 0.6667, 0.3333, 0.5095], ["Ga", 0.8333, 0.6667, 0.5095], ["Ga", 0.8333, 0.1667, 0.5095], ["N", 0.1667, 0.6667, 0.4952], ["N", 0.3333, 1.0, 0.4952], ["N", 0.1667, 0.1667, 0.4952], ["N", 0.3333, 0.5, 0.4952], ["N", 0.5, 0.8333, 0.4952], ["N", 0.5, 0.3333, 0.4952], ["N", 0.6667, 0.6667, 0.4952], ["N", 0.8333, 1.0, 0.4952], ["N", 0.6667, 0.1667, 0.4952], ["N", 0.8333, 0.5, 0.4952], ["N", 0.0, 0.8333, 0.4952], ["N", 1.0, 0.3333, 0.4952], ["Ga", 0.1667, 0.6667, 0.4516], ["Ga", 0.3333, 1.0, 0.4516], ["Ga", 0.1667, 0.1667, 0.4516], ["Ga", 0.3333, 0.5, 0.4516], ["Ga", 0.5, 0.8333, 0.4516], ["Ga", 0.5, 0.3333, 0.4516], ["Ga", 0.6667, 0.6667, 0.4516], ["Ga", 0.8333, 1.0, 0.4516], ["Ga", 0.6667, 0.1667, 0.4516], ["Ga", 0.8333, 0.5, 0.4516], ["Ga", 0.0, 0.8333, 0.4516], ["Ga", 1.0, 0.3333, 0.4516], ["N", 0.0, 0.5, 0.4374], ["N", 0.1667, 0.8333, 0.4374], ["N", 0.0, 0.0, 0.4374], ["N", 0.1667, 0.3333, 0.4374], ["N", 0.3333, 0.6667, 0.4374], ["N", 0.3333, 0.1667, 0.4374], ["N", 0.5, 0.5, 0.4374], ["N", 0.6667, 0.8333, 0.4374], ["N", 0.5, 0.0, 0.4374], ["N", 0.6667, 0.3333, 0.4374], ["N", 0.8333, 0.6667, 0.4374], ["N", 0.8333, 0.1667, 0.4374], ["Ga", 0.0, 0.5, 0.3938], ["Ga", 0.1667, 0.8333, 0.3938], ["Ga", 0.0, 0.0, 0.3938], ["Ga", 0.1667, 0.3333, 0.3938], ["Ga", 0.3333, 0.6667, 0.3938], ["Ga", 0.3333, 0.1667, 0.3938], ["Ga", 0.5, 0.5, 0.3938], ["Ga", 0.6667, 0.8333, 0.3938], ["Ga", 0.5, 0.0, 0.3938], ["Ga", 0.6667, 0.3333, 0.3938], ["Ga", 0.8333, 0.6667, 0.3938], ["Ga", 0.8333, 0.1667, 0.3938], ["N", 0.1667, 0.6667, 0.3795], ["N", 0.3333, 1.0, 0.3795], ["N", 0.1667, 0.1667, 0.3795], ["N", 0.3333, 0.5, 0.3795], ["N", 0.5, 0.8333, 0.3795], ["N", 0.5, 0.3333, 0.3795], ["N", 0.6667, 0.6667, 0.3795], ["N", 0.8333, 1.0, 0.3795], ["N", 0.6667, 0.1667, 0.3795], ["N", 0.8333, 0.5, 0.3795], ["N", 0.0, 0.8333, 0.3795], ["N", 1.0, 0.3333, 0.3795], ["H", 0.3333, 1.0, 0.3568], ["H", 0.1667, 0.1667, 0.3568], ["H", 0.3333, 0.5, 0.3568], ["H", 0.5, 0.8333, 0.3568], ["H", 0.6667, 0.6667, 0.3568], ["H", 0.6667, 0.1667, 0.3568], ["H", 0.8333, 0.5, 0.3568], ["H", 0.0, 0.8333, 0.3568], ["H", 1.0, 0.3333, 0.3568], ["Ga", 0.0021, 0.5022, 0.0014], ["Ga", 0.1667, 0.8324, 0.999], ["Ga", 0.9982, 0.9961, 0.9999], ["Ga", 0.1636, 0.3304, 0.9994], ["Ga", 0.3367, 0.6672, 0.0023], ["Ga", 0.3305, 0.162, 0.9974], ["Ga", 0.4984, 0.4979, 0.9993], ["Ga", 0.6667, 0.8311, 0.0021], ["Ga", 0.5024, 0.9987, 0.0027], ["Ga", 0.6716, 0.331, 0.9995], ["Ga", 0.832, 0.6635, 0.0013], ["Ga", 0.8352, 0.1659, 0.0005], ["N", 0.1695, 0.6688, 0.0143], ["N", 0.3325, 0.9992, 0.0135], ["N", 0.1658, 0.1635, 0.0136], ["N", 0.331, 0.4955, 0.0145], ["N", 0.5027, 0.8334, 0.0164], ["N", 0.5002, 0.3294, 0.0118], ["N", 0.6636, 0.6611, 0.0151], ["N", 0.8341, 0.9992, 0.0146], ["N", 0.6699, 0.1664, 0.0153], ["N", 0.8336, 0.4988, 0.0151], ["N", 0.0008, 0.8316, 0.0146], ["N", 0.0011, 0.3345, 0.0146], ["Ga", 0.1671, 0.6675, 0.0579], ["Ga", 0.3326, 0.0002, 0.0574], ["Ga", 0.1668, 0.1662, 0.0572], ["Ga", 0.333, 0.4988, 0.0578], ["Ga", 0.5007, 0.8335, 0.0589], ["Ga", 0.5, 0.3325, 0.0567], ["Ga", 0.666, 0.6654, 0.0582], ["Ga", 0.8339, 0.0003, 0.058], ["Ga", 0.6678, 0.1672, 0.0582], ["Ga", 0.8332, 0.4997, 0.0581], ["Ga", 0.0004, 0.8334, 0.0578], ["Ga", 0.0005, 0.3335, 0.0579], ["N", 0.0, 0.5, 0.0721], ["N", 0.1667, 0.8333, 0.0721], ["N", 0.0, 0.0, 0.0721], ["N", 0.1667, 0.3333, 0.0721], ["N", 0.3333, 0.6667, 0.0721], ["N", 0.3333, 0.1667, 0.0721], ["N", 0.5, 0.5, 0.0721], ["N", 0.6667, 0.8333, 0.0721], ["N", 0.5, 0.0, 0.0721], ["N", 0.6667, 0.3333, 0.0721], ["N", 0.8333, 0.6667, 0.0721], ["N", 0.8333, 0.1667, 0.0721], ["Ga", 0.0, 0.5, 0.1158], ["Ga", 0.1667, 0.8333, 0.1158], ["Ga", 0.0, 0.0, 0.1158], ["Ga", 0.1667, 0.3333, 0.1158], ["Ga", 0.3333, 0.6667, 0.1158], ["Ga", 0.3333, 0.1667, 0.1158], ["Ga", 0.5, 0.5, 0.1158], ["Ga", 0.6667, 0.8333, 0.1158], ["Ga", 0.5, 0.0, 0.1158], ["Ga", 0.6667, 0.3333, 0.1158], ["Ga", 0.8333, 0.6667, 0.1158], ["Ga", 0.8333, 0.1667, 0.1158], ["N", 0.1667, 0.6667, 0.13], ["N", 0.3333, 1.0, 0.13], ["N", 0.1667, 0.1667, 0.13], ["N", 0.3333, 0.5, 0.13], ["N", 0.5, 0.8333, 0.13], ["N", 0.5, 0.3333, 0.13], ["N", 0.6667, 0.6667, 0.13], ["N", 0.8333, 1.0, 0.13], ["N", 0.6667, 0.1667, 0.13], ["N", 0.8333, 0.5, 0.13], ["N", 0.0, 0.8333, 0.13], ["N", 1.0, 0.3333, 0.13], ["Ga", 0.1667, 0.6667, 0.1736], ["Ga", 0.3333, 1.0, 0.1736], ["Ga", 0.1667, 0.1667, 0.1736], ["Ga", 0.3333, 0.5, 0.1736], ["Ga", 0.5, 0.8333, 0.1736], ["Ga", 0.5, 0.3333, 0.1736], ["Ga", 0.6667, 0.6667, 0.1736], ["Ga", 0.8333, 1.0, 0.1736], ["Ga", 0.6667, 0.1667, 0.1736], ["Ga", 0.8333, 0.5, 0.1736], ["Ga", 0.0, 0.8333, 0.1736], ["Ga", 1.0, 0.3333, 0.1736], ["N", 0.0, 0.5, 0.1879], ["N", 0.1667, 0.8333, 0.1879], ["N", 0.0, 0.0, 0.1879], ["N", 0.1667, 0.3333, 0.1879], ["N", 0.3333, 0.6667, 0.1879], ["N", 0.3333, 0.1667, 0.1879], ["N", 0.5, 0.5, 0.1879], ["N", 0.6667, 0.8333, 0.1879], ["N", 0.5, 0.0, 0.1879], ["N", 0.6667, 0.3333, 0.1879], ["N", 0.8333, 0.6667, 0.1879], ["N", 0.8333, 0.1667, 0.1879], ["Ga", 0.0, 0.5, 0.2315], ["Ga", 0.1667, 0.8333, 0.2315], ["Ga", 0.0, 0.0, 0.2315], ["Ga", 0.1667, 0.3333, 0.2315], ["Ga", 0.3333, 0.6667, 0.2315], ["Ga", 0.3333, 0.1667, 0.2315], ["Ga", 0.5, 0.5, 0.2315], ["Ga", 0.6667, 0.8333, 0.2315], ["Ga", 0.5, 0.0, 0.2315], ["Ga", 0.6667, 0.3333, 0.2315], ["Ga", 0.8333, 0.6667, 0.2315], ["Ga", 0.8333, 0.1667, 0.2315], ["N", 0.1667, 0.6667, 0.2458], ["N", 0.3333, 1.0, 0.2458], ["N", 0.1667, 0.1667, 0.2458], ["N", 0.3333, 0.5, 0.2458], ["N", 0.5, 0.8333, 0.2458], ["N", 0.5, 0.3333, 0.2458], ["N", 0.6667, 0.6667, 0.2458], ["N", 0.8333, 1.0, 0.2458], ["N", 0.6667, 0.1667, 0.2458], ["N", 0.8333, 0.5, 0.2458], ["N", 0.0, 0.8333, 0.2458], ["N", 1.0, 0.3333, 0.2458], ["H", 0.3333, 1.0, 0.2685], ["H", 0.1667, 0.1667, 0.2685], ["H", 0.3333, 0.5, 0.2685], ["H", 0.5, 0.8333, 0.2685], ["H", 0.6667, 0.6667, 0.2685], ["H", 0.6667, 0.1667, 0.2685], ["H", 0.8333, 0.5, 0.2685], ["H", 0.0, 0.8333, 0.2685], ["H", 1.0, 0.3333, 0.2685], ["O", 0.5785, 0.6341, 0.7989], ["O", 0.2249, 0.9794, 0.896], ["Ti", 0.5663, 0.015, 0.9256], ["O", 0.7207, 0.3287, 0.9601], ["O", 0.1213, 0.3567, 0.7729], ["Ti", 0.3284, 0.8307, 0.8156], ["O", 0.5782, 0.1306, 0.8502], ["Ti", 0.2831, 0.2715, 0.8545], ["O", 0.3373, 0.2071, 0.6648], ["O", 0.73, 0.173, 0.91], ["O", 0.1714, 0.6508, 0.7114], ["O", 0.8944, 0.6955, 0.8005], ["O", 0.7123, 0.1082, 0.7572], ["O", 0.1602, 0.8035, 0.6681], ["Ti", 0.8577, 0.347, 0.687], ["O", 0.1278, 0.1389, 0.9157], ["O", 0.7186, 0.3773, 0.6676], ["O", 0.7979, 0.976, 0.7063], ["O", 0.9612, 0.1356, 0.7438], ["O", 0.6049, 0.8238, 0.7572], ["Ti", 0.3821, 0.0351, 0.8693], ["O", 0.8359, 0.6713, 0.9605], ["Ti", 0.1491, 0.9854, 0.9293], ["O", 0.8417, 0.1824, 0.8034], ["O", 0.1, 0.2235, 0.8484], ["O", 0.8105, 0.6771, 0.6658], ["Ti", 0.8293, 0.8055, 0.9377], ["O", 0.9981, 0.3084, 0.9104], ["Ti", 0.7333, 0.1618, 0.8685], ["Ti", 0.6696, 0.7084, 0.7608], ["O", 0.4752, 0.4956, 0.9574], ["Zr", 0.3127, 0.3273, 0.9333], ["O", 0.9854, 0.8026, 0.9169], ["O", 0.1564, 0.3126, 0.9582], ["O", 0.8538, 0.1938, 0.6682], ["Ti", 0.3582, 0.3384, 0.6905], ["O", 0.0292, 0.3564, 0.7122], ["Zr", 0.6855, 0.5097, 0.6982], ["O", 0.3915, 0.4197, 0.8289], ["O", 0.8433, 0.8575, 0.7618], ["O", 0.3069, 0.1555, 0.9554], ["Ti", 0.04, 0.6695, 0.9318], ["Ti", 0.9297, 0.1173, 0.8304], ["O", 0.7996, 0.7678, 0.8586], ["O", 0.6758, 0.8082, 0.9615], ["O", 0.2292, 0.5523, 0.861], ["Ti", 0.4992, 0.682, 0.691], ["O", 0.5105, 0.5043, 0.667], ["Ti", 0.8608, 0.3459, 0.9381], ["Ti", 0.1801, 0.5169, 0.6921], ["O", 0.0194, 0.4902, 0.6656], ["O", 0.9802, 0.9776, 0.9583], ["Ti", 0.8924, 0.6, 0.7609], ["O", 0.9626, 0.0046, 0.6635], ["Ti", 0.7089, 0.8294, 0.8795], ["Zr", 0.0088, 0.1636, 0.6964], ["O", 0.3845, 0.6895, 0.963], ["Zr", 0.5516, 0.4121, 0.7948], ["O", 0.7716, 0.0188, 0.8575], ["Ti", 0.0881, 0.7847, 0.7107], ["Ti", 0.6454, 0.1282, 0.7943], ["Ti", 0.8306, 0.8403, 0.6854], ["O", 0.5171, 0.7177, 0.8593], ["Ti", 0.9722, 0.1496, 0.9287], ["O", 0.9487, 0.9838, 0.8153], ["O", 0.3418, 0.5133, 0.7068], ["O", 0.6605, 0.6817, 0.7144], ["O", 0.8403, 0.9719, 0.9108], ["O", 0.6924, 0.5351, 0.7616], ["O", 0.3263, 0.1366, 0.8463], ["O", 0.1635, 0.3271, 0.667], ["O", 0.4636, 0.9808, 0.6652], ["O", 0.3878, 0.3688, 0.7695], ["Ti", 0.8357, 0.6352, 0.8385], ["O", 0.052, 0.7751, 0.7542], ["O", 0.2006, 0.2266, 0.7169], ["O", 0.9352, 0.4779, 0.7743], ["O", 0.9009, 0.4931, 0.9105], ["O", 0.3486, 0.8581, 0.8574], ["O", 0.5196, 0.8376, 0.9105], ["O", 0.8852, 0.3094, 0.8551], ["O", 0.8817, 0.5893, 0.718], ["O", 0.6772, 0.4803, 0.8327], ["O", 0.2688, 0.9137, 0.7169], ["O", 0.1935, 0.8687, 0.8076], ["O", 0.6734, 0.7061, 0.9114], ["O", 0.3588, 0.3322, 0.8903], ["Ti", 0.2071, 0.2642, 0.7589], ["Ti", 0.3462, 0.6831, 0.8867], ["O", 0.3331, 0.6669, 0.6648], ["O", 0.5246, 0.0085, 0.9627], ["O", 0.3646, 0.5635, 0.9112], ["O", 0.4737, 0.8076, 0.709], ["O", 0.1563, 0.8301, 0.9571], ["Ti", 0.7733, 0.9833, 0.7457], ["Ti", 0.3455, 0.8464, 0.6892], ["Ti", 0.5049, 0.6775, 0.9397], ["O", 0.5044, 0.3615, 0.7129], ["O", 0.168, 0.1021, 0.7763], ["O", 0.98, 0.8691, 0.7071], ["O", 0.0054, 0.5166, 0.96], ["O", 0.4671, 0.0723, 0.9057], ["O", 0.7946, 0.316, 0.7233], ["Ti", 0.44, 0.6084, 0.8251], ["O", 0.1712, 0.6666, 0.9065], ["O", 0.3348, 0.6699, 0.8075], ["O", 0.9683, 0.6022, 0.8542], ["Zr", 0.9294, 0.3047, 0.7576], ["Zr", 0.0274, 0.486, 0.8759], ["Zr", 0.0507, 0.9069, 0.7877], ["O", 0.8684, 0.1854, 0.9595], ["O", 0.6472, 0.8, 0.6637], ["O", 0.4919, 0.9615, 0.8], ["O", 0.5993, 0.2586, 0.7896]]}, "structure_after_r2scan": {"lattice_angstrom": [[9.567, 5.524, 0.0], [-9.567, 5.524, 0.0], [0.0, 0.0, 44.873]], "sites_fractional": [["Ga", 0.0024, 0.5007, 0.6256], ["Ga", 0.1645, 0.8317, 0.6272], ["Ga", 0.9966, 0.0018, 0.624], ["Ga", 0.1636, 0.3319, 0.6256], ["Ga", 0.3321, 0.6674, 0.6234], ["Ga", 0.3309, 0.1678, 0.6249], ["Ga", 0.5004, 0.5002, 0.6246], ["Ga", 0.6609, 0.8297, 0.6231], ["Ga", 0.4965, 0.0001, 0.6246], ["Ga", 0.6689, 0.3352, 0.6265], ["Ga", 0.8289, 0.6653, 0.6244], ["Ga", 0.8337, 0.1695, 0.6264], ["N", 0.1654, 0.6676, 0.6107], ["N", 0.3284, 0.9998, 0.6113], ["N", 0.1631, 0.1664, 0.6104], ["N", 0.3318, 0.4986, 0.6111], ["N", 0.4973, 0.8345, 0.6099], ["N", 0.5026, 0.3335, 0.6113], ["N", 0.6642, 0.6646, 0.6091], ["N", 0.8279, 0.0009, 0.6108], ["N", 0.6661, 0.1678, 0.6122], ["N", 0.8352, 0.5012, 0.6115], ["N", 0.9987, 0.8337, 0.612], ["N", 0.9989, 0.3331, 0.6106], ["Ga", 0.1661, 0.6669, 0.5675], ["Ga", 0.332, 0.9997, 0.5679], ["Ga", 0.1663, 0.167, 0.5673], ["Ga", 0.333, 0.4994, 0.5676], ["Ga", 0.4997, 0.8336, 0.5669], ["Ga", 0.5009, 0.3334, 0.5678], ["Ga", 0.6663, 0.666, 0.5667], ["Ga", 0.8325, 0.0008, 0.5674], ["Ga", 0.667, 0.1671, 0.5681], ["Ga", 0.8338, 0.5, 0.5678], ["Ga", 0.0004, 0.8334, 0.568], ["Ga", 0.0, 0.3333, 0.5676], ["N", 0.0, 0.5, 0.5531], ["N", 0.1667, 0.8333, 0.5531], ["N", 0.0, 0.0, 0.5531], ["N", 0.1667, 0.3333, 0.5531], ["N", 0.3333, 0.6667, 0.5531], ["N", 0.3333, 0.1667, 0.5531], ["N", 0.5, 0.5, 0.5531], ["N", 0.6667, 0.8333, 0.5531], ["N", 0.5, 0.0, 0.5531], ["N", 0.6667, 0.3333, 0.5531], ["N", 0.8333, 0.6667, 0.5531], ["N", 0.8333, 0.1667, 0.5531], ["Ga", 0.0, 0.5, 0.5095], ["Ga", 0.1667, 0.8333, 0.5095], ["Ga", 0.0, 0.0, 0.5095], ["Ga", 0.1667, 0.3333, 0.5095], ["Ga", 0.3333, 0.6667, 0.5095], ["Ga", 0.3333, 0.1667, 0.5095], ["Ga", 0.5, 0.5, 0.5095], ["Ga", 0.6667, 0.8333, 0.5095], ["Ga", 0.5, 0.0, 0.5095], ["Ga", 0.6667, 0.3333, 0.5095], ["Ga", 0.8333, 0.6667, 0.5095], ["Ga", 0.8333, 0.1667, 0.5095], ["N", 0.1667, 0.6667, 0.4952], ["N", 0.3333, 1.0, 0.4952], ["N", 0.1667, 0.1667, 0.4952], ["N", 0.3333, 0.5, 0.4952], ["N", 0.5, 0.8333, 0.4952], ["N", 0.5, 0.3333, 0.4952], ["N", 0.6667, 0.6667, 0.4952], ["N", 0.8333, 1.0, 0.4952], ["N", 0.6667, 0.1667, 0.4952], ["N", 0.8333, 0.5, 0.4952], ["N", 0.0, 0.8333, 0.4952], ["N", 1.0, 0.3333, 0.4952], ["Ga", 0.1667, 0.6667, 0.4516], ["Ga", 0.3333, 1.0, 0.4516], ["Ga", 0.1667, 0.1667, 0.4516], ["Ga", 0.3333, 0.5, 0.4516], ["Ga", 0.5, 0.8333, 0.4516], ["Ga", 0.5, 0.3333, 0.4516], ["Ga", 0.6667, 0.6667, 0.4516], ["Ga", 0.8333, 1.0, 0.4516], ["Ga", 0.6667, 0.1667, 0.4516], ["Ga", 0.8333, 0.5, 0.4516], ["Ga", 0.0, 0.8333, 0.4516], ["Ga", 1.0, 0.3333, 0.4516], ["N", 0.0, 0.5, 0.4374], ["N", 0.1667, 0.8333, 0.4374], ["N", 0.0, 0.0, 0.4374], ["N", 0.1667, 0.3333, 0.4374], ["N", 0.3333, 0.6667, 0.4374], ["N", 0.3333, 0.1667, 0.4374], ["N", 0.5, 0.5, 0.4374], ["N", 0.6667, 0.8333, 0.4374], ["N", 0.5, 0.0, 0.4374], ["N", 0.6667, 0.3333, 0.4374], ["N", 0.8333, 0.6667, 0.4374], ["N", 0.8333, 0.1667, 0.4374], ["Ga", 0.0, 0.5, 0.3938], ["Ga", 0.1667, 0.8333, 0.3938], ["Ga", 0.0, 0.0, 0.3938], ["Ga", 0.1667, 0.3333, 0.3938], ["Ga", 0.3333, 0.6667, 0.3938], ["Ga", 0.3333, 0.1667, 0.3938], ["Ga", 0.5, 0.5, 0.3938], ["Ga", 0.6667, 0.8333, 0.3938], ["Ga", 0.5, 0.0, 0.3938], ["Ga", 0.6667, 0.3333, 0.3938], ["Ga", 0.8333, 0.6667, 0.3938], ["Ga", 0.8333, 0.1667, 0.3938], ["N", 0.1667, 0.6667, 0.3795], ["N", 0.3333, 1.0, 0.3795], ["N", 0.1667, 0.1667, 0.3795], ["N", 0.3333, 0.5, 0.3795], ["N", 0.5, 0.8333, 0.3795], ["N", 0.5, 0.3333, 0.3795], ["N", 0.6667, 0.6667, 0.3795], ["N", 0.8333, 1.0, 0.3795], ["N", 0.6667, 0.1667, 0.3795], ["N", 0.8333, 0.5, 0.3795], ["N", 0.0, 0.8333, 0.3795], ["N", 1.0, 0.3333, 0.3795], ["H", 0.3333, 1.0, 0.3568], ["H", 0.1667, 0.1667, 0.3568], ["H", 0.3333, 0.5, 0.3568], ["H", 0.5, 0.8333, 0.3568], ["H", 0.6667, 0.6667, 0.3568], ["H", 0.6667, 0.1667, 0.3568], ["H", 0.8333, 0.5, 0.3568], ["H", 0.0, 0.8333, 0.3568], ["H", 1.0, 0.3333, 0.3568], ["Ga", 0.0047, 0.5045, 0.0033], ["Ga", 0.1684, 0.8353, 0.9994], ["Ga", 0.9987, 0.998, 0.9996], ["Ga", 0.1659, 0.334, 0.0001], ["Ga", 0.3388, 0.669, 0.0024], ["Ga", 0.3306, 0.1649, 0.9974], ["Ga", 0.4989, 0.4986, 0.9989], ["Ga", 0.6686, 0.8321, 0.0013], ["Ga", 0.5036, 0.0011, 0.0016], ["Ga", 0.6735, 0.3322, 0.9991], ["Ga", 0.8362, 0.6656, 0.9996], ["Ga", 0.8373, 0.1675, 0.0014], ["N", 0.1728, 0.6724, 0.0147], ["N", 0.3346, 0.0021, 0.0133], ["N", 0.166, 0.1652, 0.0137], ["N", 0.3345, 0.4986, 0.0149], ["N", 0.5058, 0.8368, 0.0158], ["N", 0.5018, 0.3308, 0.0115], ["N", 0.6673, 0.6624, 0.0139], ["N", 0.8347, 0.9997, 0.0145], ["N", 0.6706, 0.1671, 0.0151], ["N", 0.8344, 0.5009, 0.015], ["N", 0.0014, 0.8333, 0.0143], ["N", 0.0023, 0.3359, 0.0155], ["Ga", 0.1679, 0.6683, 0.0583], ["Ga", 0.3331, 0.0006, 0.0573], ["Ga", 0.1666, 0.1662, 0.0573], ["Ga", 0.3335, 0.4993, 0.058], ["Ga", 0.5013, 0.8343, 0.0586], ["Ga", 0.5001, 0.3327, 0.0566], ["Ga", 0.6667, 0.6655, 0.0576], ["Ga", 0.8337, 1.0, 0.058], ["Ga", 0.6675, 0.1671, 0.0581], ["Ga", 0.8327, 0.5002, 0.0581], ["Ga", 0.0, 0.8333, 0.0576], ["Ga", 0.0006, 0.3334, 0.0585], ["N", 0.0, 0.5, 0.0721], ["N", 0.1667, 0.8333, 0.0721], ["N", 0.0, 0.0, 0.0721], ["N", 0.1667, 0.3333, 0.0721], ["N", 0.3333, 0.6667, 0.0721], ["N", 0.3333, 0.1667, 0.0721], ["N", 0.5, 0.5, 0.0721], ["N", 0.6667, 0.8333, 0.0721], ["N", 0.5, 0.0, 0.0721], ["N", 0.6667, 0.3333, 0.0721], ["N", 0.8333, 0.6667, 0.0721], ["N", 0.8333, 0.1667, 0.0721], ["Ga", 0.0, 0.5, 0.1158], ["Ga", 0.1667, 0.8333, 0.1158], ["Ga", 0.0, 0.0, 0.1158], ["Ga", 0.1667, 0.3333, 0.1158], ["Ga", 0.3333, 0.6667, 0.1158], ["Ga", 0.3333, 0.1667, 0.1158], ["Ga", 0.5, 0.5, 0.1158], ["Ga", 0.6667, 0.8333, 0.1158], ["Ga", 0.5, 0.0, 0.1158], ["Ga", 0.6667, 0.3333, 0.1158], ["Ga", 0.8333, 0.6667, 0.1158], ["Ga", 0.8333, 0.1667, 0.1158], ["N", 0.1667, 0.6667, 0.13], ["N", 0.3333, 1.0, 0.13], ["N", 0.1667, 0.1667, 0.13], ["N", 0.3333, 0.5, 0.13], ["N", 0.5, 0.8333, 0.13], ["N", 0.5, 0.3333, 0.13], ["N", 0.6667, 0.6667, 0.13], ["N", 0.8333, 1.0, 0.13], ["N", 0.6667, 0.1667, 0.13], ["N", 0.8333, 0.5, 0.13], ["N", 0.0, 0.8333, 0.13], ["N", 1.0, 0.3333, 0.13], ["Ga", 0.1667, 0.6667, 0.1736], ["Ga", 0.3333, 1.0, 0.1736], ["Ga", 0.1667, 0.1667, 0.1736], ["Ga", 0.3333, 0.5, 0.1736], ["Ga", 0.5, 0.8333, 0.1736], ["Ga", 0.5, 0.3333, 0.1736], ["Ga", 0.6667, 0.6667, 0.1736], ["Ga", 0.8333, 1.0, 0.1736], ["Ga", 0.6667, 0.1667, 0.1736], ["Ga", 0.8333, 0.5, 0.1736], ["Ga", 0.0, 0.8333, 0.1736], ["Ga", 1.0, 0.3333, 0.1736], ["N", 0.0, 0.5, 0.1879], ["N", 0.1667, 0.8333, 0.1879], ["N", 0.0, 0.0, 0.1879], ["N", 0.1667, 0.3333, 0.1879], ["N", 0.3333, 0.6667, 0.1879], ["N", 0.3333, 0.1667, 0.1879], ["N", 0.5, 0.5, 0.1879], ["N", 0.6667, 0.8333, 0.1879], ["N", 0.5, 0.0, 0.1879], ["N", 0.6667, 0.3333, 0.1879], ["N", 0.8333, 0.6667, 0.1879], ["N", 0.8333, 0.1667, 0.1879], ["Ga", 0.0, 0.5, 0.2315], ["Ga", 0.1667, 0.8333, 0.2315], ["Ga", 0.0, 0.0, 0.2315], ["Ga", 0.1667, 0.3333, 0.2315], ["Ga", 0.3333, 0.6667, 0.2315], ["Ga", 0.3333, 0.1667, 0.2315], ["Ga", 0.5, 0.5, 0.2315], ["Ga", 0.6667, 0.8333, 0.2315], ["Ga", 0.5, 0.0, 0.2315], ["Ga", 0.6667, 0.3333, 0.2315], ["Ga", 0.8333, 0.6667, 0.2315], ["Ga", 0.8333, 0.1667, 0.2315], ["N", 0.1667, 0.6667, 0.2458], ["N", 0.3333, 1.0, 0.2458], ["N", 0.1667, 0.1667, 0.2458], ["N", 0.3333, 0.5, 0.2458], ["N", 0.5, 0.8333, 0.2458], ["N", 0.5, 0.3333, 0.2458], ["N", 0.6667, 0.6667, 0.2458], ["N", 0.8333, 1.0, 0.2458], ["N", 0.6667, 0.1667, 0.2458], ["N", 0.8333, 0.5, 0.2458], ["N", 0.0, 0.8333, 0.2458], ["N", 1.0, 0.3333, 0.2458], ["H", 0.3333, 1.0, 0.2685], ["H", 0.1667, 0.1667, 0.2685], ["H", 0.3333, 0.5, 0.2685], ["H", 0.5, 0.8333, 0.2685], ["H", 0.6667, 0.6667, 0.2685], ["H", 0.6667, 0.1667, 0.2685], ["H", 0.8333, 0.5, 0.2685], ["H", 0.0, 0.8333, 0.2685], ["H", 1.0, 0.3333, 0.2685], ["O", 0.563, 0.6107, 0.7973], ["O", 0.2621, 0.0003, 0.9012], ["Ti", 0.5655, 0.0039, 0.9246], ["O", 0.7237, 0.3277, 0.96], ["O", 0.0923, 0.3007, 0.7798], ["Ti", 0.3014, 0.8054, 0.8156], ["O", 0.5717, 0.0995, 0.8407], ["Ti", 0.2703, 0.2573, 0.8535], ["O", 0.3223, 0.1987, 0.6643], ["O", 0.7466, 0.1081, 0.9116], ["O", 0.1732, 0.6573, 0.7114], ["O", 0.8626, 0.6644, 0.7976], ["O", 0.699, 0.0739, 0.7637], ["O", 0.1671, 0.8093, 0.668], ["Ti", 0.8488, 0.3491, 0.6914], ["O", 0.1166, 0.1433, 0.9162], ["O", 0.7028, 0.3613, 0.668], ["O", 0.7846, 0.9634, 0.7049], ["O", 0.9426, 0.118, 0.7424], ["O", 0.5853, 0.7958, 0.7563], ["Ti", 0.3743, 0.0261, 0.8686], ["O", 0.8576, 0.675, 0.9582], ["Ti", 0.1559, 0.0082, 0.9312], ["O", 0.829, 0.1782, 0.8079], ["O", 0.0856, 0.2076, 0.8498], ["O", 0.8004, 0.6663, 0.6651], ["Ti", 0.8248, 0.8111, 0.9351], ["O", 0.9932, 0.3175, 0.9121], ["Ti", 0.7036, 0.1315, 0.869], ["Ti", 0.6577, 0.6878, 0.7594], ["O", 0.4767, 0.4964, 0.957], ["Zr", 0.3042, 0.3457, 0.9314], ["O", 0.9941, 0.8174, 0.9147], ["O", 0.1647, 0.3329, 0.9596], ["O", 0.8539, 0.2019, 0.6679], ["Ti", 0.3372, 0.3286, 0.6895], ["O", 0.0291, 0.3622, 0.7141], ["Zr", 0.6608, 0.4925, 0.6958], ["O", 0.3753, 0.4045, 0.8281], ["O", 0.8281, 0.8426, 0.7602], ["O", 0.2981, 0.159, 0.9556], ["Ti", 0.0211, 0.6867, 0.9338], ["Ti", 0.9206, 0.1023, 0.8296], ["O", 0.7838, 0.7457, 0.8556], ["O", 0.6781, 0.8079, 0.9605], ["O", 0.208, 0.5399, 0.8632], ["Ti", 0.4924, 0.6768, 0.6901], ["O", 0.498, 0.4957, 0.6661], ["Ti", 0.8823, 0.3679, 0.9417], ["Ti", 0.1695, 0.5117, 0.6928], ["O", 0.0163, 0.4896, 0.6664], ["O", 0.9764, 0.9774, 0.9582], ["Ti", 0.8692, 0.5646, 0.7569], ["O", 0.9605, 0.0019, 0.6645], ["Ti", 0.6959, 0.8103, 0.876], ["Zr", 0.9862, 0.16, 0.6959], ["O", 0.3878, 0.692, 0.9633], ["Zr", 0.5317, 0.3908, 0.7927], ["O", 0.7621, 0.0011, 0.8567], ["Ti", 0.1048, 0.7907, 0.7101], ["Ti", 0.6108, 0.1023, 0.7982], ["Ti", 0.8265, 0.8305, 0.6853], ["O", 0.5124, 0.707, 0.858], ["Ti", 0.943, 0.1409, 0.9266], ["O", 0.9403, 0.9721, 0.8126], ["O", 0.3358, 0.5115, 0.7062], ["O", 0.6532, 0.6707, 0.7134], ["O", 0.8459, 0.9517, 0.9083], ["O", 0.6703, 0.5097, 0.7587], ["O", 0.3201, 0.1234, 0.845], ["O", 0.158, 0.3287, 0.6669], ["O", 0.4706, 0.9833, 0.6648], ["O", 0.3602, 0.3303, 0.7699], ["Ti", 0.8123, 0.6081, 0.8358], ["O", 0.0256, 0.7402, 0.7514], ["O", 0.1816, 0.2199, 0.716], ["O", 0.9164, 0.4514, 0.7731], ["O", 0.8968, 0.5007, 0.9133], ["O", 0.333, 0.8451, 0.8578], ["O", 0.5026, 0.8247, 0.9105], ["O", 0.8453, 0.2968, 0.8628], ["O", 0.845, 0.5197, 0.7155], ["O", 0.6537, 0.4522, 0.8317], ["O", 0.2774, 0.9223, 0.7171], ["O", 0.1574, 0.8299, 0.8081], ["O", 0.6663, 0.698, 0.9108], ["O", 0.3454, 0.3207, 0.8887], ["Ti", 0.1799, 0.2258, 0.7583], ["Ti", 0.3166, 0.6738, 0.8886], ["O", 0.3338, 0.6712, 0.6649], ["O", 0.5173, 0.0127, 0.9611], ["O", 0.3535, 0.5512, 0.9126], ["O", 0.4781, 0.81, 0.7088], ["O", 0.1532, 0.839, 0.9578], ["Ti", 0.7507, 0.9592, 0.7446], ["Ti", 0.3556, 0.8513, 0.689], ["Ti", 0.5, 0.6723, 0.939], ["O", 0.4832, 0.3507, 0.7121], ["O", 0.1496, 0.0566, 0.7694], ["O", 0.9684, 0.8457, 0.7066], ["O", 0.0116, 0.5224, 0.9622], ["O", 0.531, 0.0976, 0.8945], ["O", 0.783, 0.2557, 0.7241], ["Ti", 0.4318, 0.5943, 0.8244], ["O", 0.1643, 0.6667, 0.9071], ["O", 0.318, 0.6485, 0.8087], ["O", 0.9509, 0.5869, 0.8526], ["Zr", 0.9073, 0.2682, 0.7636], ["Zr", 0.0075, 0.4798, 0.8776], ["Zr", 0.0239, 0.8734, 0.7854], ["O", 0.875, 0.1888, 0.9607], ["O", 0.64, 0.7902, 0.663], ["O", 0.4474, 0.9359, 0.7958], ["O", 0.5791, 0.2367, 0.7875]]}, "definitions": "The barrier for holes is the channel's valence edge less the insulator's, and that for electrons is the insulator's conduction edge less the channel's. By our own rule, the glass's valence edge passes over one filled level for every 20 anions, which in oxides usually puts it 0.2 to 0.7 eV under the highest, and with nitrogen can put it further. Its conduction edge passes over up to as many empty levels that are spread over fewer than ten atoms.", "run_times": ["r²SCAN and HSE06 on the channel's crystal (4 atoms): 11 s on 16 vCPUs (Intel Xeon).", "melt, quench and vibrations of the glass with PET-MAD, 6 runs (105 atoms): 916 to 2,461 s each on 4 vCPUs (AMD EPYC, Intel Xeon).", "r²SCAN relaxation of the glass in the DFT code, 6 runs (105 atoms): 199 to 940 s each on 16 vCPUs (AMD EPYC, Intel Xeon).", "levels of the glass in the DFT code, once with HSE06 and twice with dielectric-dependent PBE0, 6 runs (105 atoms): 274 to 733 s each on 16 vCPUs (AMD EPYC, Intel Xeon).", "melt and quench of the insulator on the channel with PET-MAD, 10 runs (282 atoms): 543 to 1,715 s each on 16 vCPUs (AMD EPYC, Intel Xeon).", "r²SCAN relaxation of the stack in the DFT code, 10 runs (372 atoms): 385 to 1,401 s each on 16 vCPUs (Intel Xeon)."]}